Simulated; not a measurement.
{"series": "Permittivity and gap: rock-salt MgO with 4 Be for Mg in 16 formula units, with its cations in a quasi-random order, as a (hkl) film at −2% biaxial strain", "what_changes": "the film's plane", "about": "These values are gathered from the members' own records, and the series may have further members that aren't given here. A pair of members is compared in the methods that have both. The methods disagree on it if two put it in opposite orders, each by more than any stated margin, and it's otherwise too close to tell if one is within that margin. Signs are counted likewise. A percentage is null where the mean size is within the margin. Agreement between methods doesn't show that they're right.", "quantities": [{"quantity": "1000 over the static permittivity normal to the film", "methods_and_checks": ["DFT in VASP at 0 K, in small ordered cells, from structures that the learned potential PET-MAD proposed. Each functional has its own relaxations. Of the checks against measurements that bear on such cells, r²SCAN+rVV10 passed 2 and missed 2, as the members' records say. It missed the check of changes with doping and alloying. A doped cell is one arrangement in one shape of cell, either of which can decide the sign of a change. Measured films of about Mg₁₃Be₃O₁₆ have a permittivity of 18 (Lee and others), nearly twice MgO's, which this method misses: r²SCAN+rVV10 gives about 9.6, against MgO's 9.5."], "members": [{"member": "(001)", "note": "As the cell repeats, its added Be atoms form endless rows of sites under 4 Å apart. By formal charges, its ions' shifts give a polarisation in µC/cm² of 50.5 in r²SCAN+rVV10, 48.8 in PBEsol and 47.2 in the LDA.", "r²SCAN+rVV10": 84.5, "PBEsol": 78.8, "LDA": 84.9}, {"member": "(111)", "note": "As the cell repeats, its added Be atoms form endless rows of sites under 4 Å apart. By formal charges, its ions' shifts give a polarisation in µC/cm² of 37.3 in r²SCAN+rVV10, 35.9 in PBEsol and 35.1 in the LDA. Its own record lists a doubt.", "r²SCAN+rVV10": 100.8, "PBEsol": 93.4, "LDA": 96.5}], "agreement": {"margin": 0.8, "all methods": {"on_each_member's_sign": {"agree": 2, "disagree": 0}, "on_each_pair's_order": {"agree": 1, "disagree": 0}}, "PBEsol against r²SCAN+rVV10": {"on_each_member's_sign": {"agree": 2, "disagree": 0}, "on_each_pair's_order": {"agree": 1, "disagree": 0}, "mean_difference": -6.55, "mean_absolute_difference_as_percent_of_the_mean_size": 7.1, "mean_absolute_difference_in_changes_between_members_as_percent_of_their_mean_size": 10.4}, "LDA against r²SCAN+rVV10": {"on_each_member's_sign": {"agree": 2, "disagree": 0}, "on_each_pair's_order": {"agree": 1, "disagree": 0}, "mean_difference": -1.95, "mean_absolute_difference_as_percent_of_the_mean_size": 2.5, "mean_absolute_difference_in_changes_between_members_as_percent_of_their_mean_size": 28.8}}}, {"quantity": "1000 over the mean static permittivity", "methods_and_checks": ["DFT in VASP at 0 K, in small ordered cells, from structures that the learned potential PET-MAD proposed. Each functional has its own relaxations. Of the checks against measurements that bear on such cells, r²SCAN+rVV10 passed 2 and missed 2, as the members' records say. It missed the check of changes with doping and alloying. A doped cell is one arrangement in one shape of cell, either of which can decide the sign of a change. Measured films of about Mg₁₃Be₃O₁₆ have a permittivity of 18 (Lee and others), nearly twice MgO's, which this method misses: r²SCAN+rVV10 gives about 9.6, against MgO's 9.5."], "members": [{"member": "(001)", "note": "As the cell repeats, its added Be atoms form endless rows of sites under 4 Å apart. By formal charges, its ions' shifts give a polarisation in µC/cm² of 50.5 in r²SCAN+rVV10, 48.8 in PBEsol and 47.2 in the LDA.", "r²SCAN+rVV10": 102.0, "PBEsol": 94.5, "LDA": 97.2}, {"member": "(111)", "note": "As the cell repeats, its added Be atoms form endless rows of sites under 4 Å apart. By formal charges, its ions' shifts give a polarisation in µC/cm² of 37.3 in r²SCAN+rVV10, 35.9 in PBEsol and 35.1 in the LDA. Its own record lists a doubt.", "r²SCAN+rVV10": 105.7, "PBEsol": 98.2, "LDA": 101.6}], "agreement": {"margin": 0.8, "all methods": {"on_each_member's_sign": {"agree": 2, "disagree": 0}, "on_each_pair's_order": {"agree": 1, "disagree": 0}}, "PBEsol against r²SCAN+rVV10": {"on_each_member's_sign": {"agree": 2, "disagree": 0}, "on_each_pair's_order": {"agree": 1, "disagree": 0}, "mean_difference": -7.5, "mean_absolute_difference_as_percent_of_the_mean_size": 7.2, "mean_absolute_difference_in_changes_between_members_as_percent_of_their_mean_size": 0.0}, "LDA against r²SCAN+rVV10": {"on_each_member's_sign": {"agree": 2, "disagree": 0}, "on_each_pair's_order": {"agree": 1, "disagree": 0}, "mean_difference": -4.45, "mean_absolute_difference_as_percent_of_the_mean_size": 4.3, "mean_absolute_difference_in_changes_between_members_as_percent_of_their_mean_size": 18.9}}}, {"quantity": "the permittivity between fields of ±1 MV/cm normal to the film", "methods_and_checks": ["DFT in VASP at 0 K, in small ordered cells, from structures that the learned potential PET-MAD proposed. Each functional has its own relaxations. For such cells it has no check against measurements. A doped cell is one arrangement in one shape of cell, either of which can decide the sign of a change."], "members": [{"member": "(001)", "note": "As the cell repeats, its added Be atoms form endless rows of sites under 4 Å apart.", "r²SCAN+rVV10": 11.8, "PBEsol": 12.7, "LDA": 11.8}, {"member": "(111)", "note": "As the cell repeats, its added Be atoms form endless rows of sites under 4 Å apart. Its own record lists a doubt.", "r²SCAN+rVV10": 9.92, "PBEsol": 10.7, "LDA": 10.4}], "agreement": {"margin": 0.4, "all methods": {"on_each_member's_sign": {"agree": 2, "disagree": 0}, "on_each_pair's_order": {"agree": 1, "disagree": 0}}, "PBEsol against r²SCAN+rVV10": {"on_each_member's_sign": {"agree": 2, "disagree": 0}, "on_each_pair's_order": {"agree": 1, "disagree": 0}, "mean_difference": 0.84, "mean_absolute_difference_as_percent_of_the_mean_size": 7.7, "mean_absolute_difference_in_changes_between_members_as_percent_of_their_mean_size": 6.4}, "LDA against r²SCAN+rVV10": {"on_each_member's_sign": {"agree": 2, "disagree": 0}, "on_each_pair's_order": {"agree": 1, "disagree": 0}, "mean_difference": 0.24, "mean_absolute_difference_as_percent_of_the_mean_size": 2.2, "mean_absolute_difference_in_changes_between_members_as_percent_of_their_mean_size": 25.5}}}, {"quantity": "the gap, in eV", "methods_and_checks": ["DFT in VASP at 0 K, in small ordered cells, from structures that the learned potential PET-MAD proposed. Each functional has its own relaxations, but for the hybrids and any G₀W₀, which are on the r²SCAN+rVV10 structures. Of the checks against measurements that bear on such cells, HSE06 passed 1 and missed none, as the members' records say. A doped cell is one arrangement in one shape of cell, either of which can decide the sign of a change."], "members": [{"member": "(001)", "note": "As the cell repeats, its added Be atoms form endless rows of sites under 4 Å apart.", "r²SCAN+rVV10": 5.67, "PBEsol": 4.64, "LDA": 5.01, "HSE06": 6.65, "dielectric-dependent hybrid": 8.08}, {"member": "(111)", "note": "As the cell repeats, its added Be atoms form endless rows of sites under 4 Å apart. Its own record lists a doubt.", "r²SCAN+rVV10": 5.56, "PBEsol": 4.56, "LDA": 4.94, "HSE06": 6.54, "dielectric-dependent hybrid": 7.97}], "agreement": {"margin": 0.02, "all methods": {"on_each_member's_sign": {"agree": 2, "disagree": 0}, "on_each_pair's_order": {"agree": 1, "disagree": 0}}, "PBEsol against r²SCAN+rVV10": {"on_each_member's_sign": {"agree": 2, "disagree": 0}, "on_each_pair's_order": {"agree": 1, "disagree": 0}, "mean_difference": -1.02, "mean_absolute_difference_as_percent_of_the_mean_size": 18.1, "mean_absolute_difference_in_changes_between_members_as_percent_of_their_mean_size": 27.3}, "LDA against r²SCAN+rVV10": {"on_each_member's_sign": {"agree": 2, "disagree": 0}, "on_each_pair's_order": {"agree": 1, "disagree": 0}, "mean_difference": -0.64, "mean_absolute_difference_as_percent_of_the_mean_size": 11.4, "mean_absolute_difference_in_changes_between_members_as_percent_of_their_mean_size": 36.4}, "HSE06 against r²SCAN+rVV10": {"on_each_member's_sign": {"agree": 2, "disagree": 0}, "on_each_pair's_order": {"agree": 1, "disagree": 0}, "mean_difference": 0.98, "mean_absolute_difference_as_percent_of_the_mean_size": 17.5, "mean_absolute_difference_in_changes_between_members_as_percent_of_their_mean_size": 0.0}, "dielectric-dependent hybrid against r²SCAN+rVV10": {"on_each_member's_sign": {"agree": 2, "disagree": 0}, "on_each_pair's_order": {"agree": 1, "disagree": 0}, "mean_difference": 2.41, "mean_absolute_difference_as_percent_of_the_mean_size": 42.9, "mean_absolute_difference_in_changes_between_members_as_percent_of_their_mean_size": 0.0}}}]}